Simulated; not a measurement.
{"formula": "CeTh5N6", "space_group": "C2/m", "property": "band gap", "method": {"name": "HSE06, without phonons or spin–orbit coupling", "program": "dft", "known_error": "In our tests HSE06 left no gap in two magnets that are measured to have one of about 1 eV or more."}, "notes": ["The calculation keeps the crystal's symmetry, so it could miss a gap that needs orbitals or charges to order, or atoms to pair.", "The remaining notes are on the crystal's structure and ground state.", "r²SCAN leaves the 4f electron of trivalent Ce at the Fermi level, which can make an insulator a metal. A partly filled 4f shell has several states in r²SCAN, and a calculation can end in one that is up to 0.1 eV per atom above the lowest.", "r²SCAN can give a metal moments that are too large, or that the real one lacks, and can choose the wrong order."], "caution": "Some of these results are doubtful; see the notes after them.", "values": {"band_gap_eV": 0.0, "sizes_of_the_largest_moments_within_atomic_spheres_μB": {"Ce": 0.89}}, "structure": {"cell": {"a": 6.321, "b": 10.944, "c": 6.322, "beta": 109.44}, "sites": [["Ce", "2a", 0, 0, 0], ["Th", "2d", 0, 0.5, 0.5], ["Th", "4g", 0, 0.333, 0], ["Th", "4h", 0, 0.1652, 0.5], ["N", "4i", 0.2548, 0, 0.7487], ["N", "8j", 0.2536, 0.1692, 0.2527]], "relaxed_in": "r²SCAN", "starting_structure": "a calculated one from the Alexandria database"}, "ground_state": {"method": "r²SCAN", "program": "dft", "energy_above_hull_meV_per_atom": 0, "band_gap_eV": 0.0, "band_gap_with_spin_orbit_eV": 0.0, "magnetic_order": "antiferromagnetic", "kind_of_order_is_decided_in_this_method": false}, "notes_on_the_results": {"notes": ["The moments change markedly in HSE06: one on Ce is 0.89 μB and has turned over, against 0.70 μB in r²SCAN.", "HSE06's run for the gap ends with other moments than the ground state's: the net moment per formula unit goes from 0.00 to 1.01 μB.", "The remaining notes are on the crystal's structure and ground state.", "The magnetic order is undecided, since the lowest states are too close to rank with confidence."]}, "run_times": {"this_property": ["HSE06 single point with band energies, 2 runs (24 atoms, 45 k-points, bands at 14 k-points, spin-polarised): 9.9 to 54 min each on 32 vCPUs.", "PBEsol+U single point, 2 runs (24 atoms, 9 k-points, spin-polarised): 6 to 13 s each on 4 vCPUs (AMD EPYC).", "PBEsol+U search for the lowest filling of the orbitals (24 atoms, 9 k-points, spin-polarised, light settings): 48 s on 4 vCPUs (AMD EPYC).", "Together these used 34 vCPU-hours."]}}